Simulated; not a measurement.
{"series": "Binding of L, with a charge of −2, to give Co(II) with 2 × L, at a net charge of −2", "what_changes": "the ligand L", "about": "These values are gathered from the members' own records, and the series may have further members that aren't given here. A pair of members is compared in the methods that have both. The methods disagree on it if two put it in opposite orders, each by more than any stated margin, and it's otherwise too close to tell if one is within that margin. Signs are counted likewise. A percentage is null where the mean size is within the margin. Agreement between methods doesn't show that they're right.", "quantities": [{"quantity": "log₁₀ K of binding, with 12 outer waters", "methods_and_checks": ["Single points in def2-TZVPD and SMD water, with any CCSD(T) in a local approximation (DLPNO) and near its basis limit, on B3LYP-D4's structures and vibrations of the lowest forms that a learned potential proposed, at 25 °C. Any CCSD(T) has ωB97M-V's outer waters. All methods share their arrangements, which scatter by about 6 kJ/mol a solute, so small differences between members may be chance. Against 553 binding constants that were measured, or follow from measured constants, ωB97M-V's values with 12 outer waters were 2.5 powers of ten off on average (50% of their mean size), with a mean error of +1.8. The other methods' average misses were: PBE0-D3(BJ) 3.3, r²SCAN-D4 2.9, CCSD(T) 2.5 (on 131). Between like-charged cases that differ only in the ion or the ligand, the 2741 changes were off by 67% of their measured mean size, and 92% of the 1754 of a power of ten or more had the right sign. Within one oxidation state, the 2708 changes were off by 67% of their measured mean size, and 92% of the 1736 of a power of ten or more had the right sign. The check of ωB97M-V, whose marks were 2 powers of ten, 50% and 85%, was missed."], "members": [{"member": "catecholate, as C₆H₄O₂²⁻", "note": "[Co(C₆H₄O₂)(H₂O)₄] + C₆H₄O₂²⁻ ⇌ [Co(C₆H₄O₂)₂]²⁻ + 4 H₂O.", "ωB97M-V": 3.4, "PBE0-D3(BJ)": 6.5, "r²SCAN-D4": 3.3}, {"member": "malonate, as C₃H₂O₄²⁻", "note": "[Co(C₃H₂O₄)(H₂O)₄] + C₃H₂O₄²⁻ ⇌ [Co(C₃H₂O₄)₂(H₂O)₂]²⁻ + 2 H₂O.", "ωB97M-V": 3.8, "PBE0-D3(BJ)": 4.3, "r²SCAN-D4": 4.0}, {"member": "oxalate, as C₂O₄²⁻", "note": "[Co(C₂O₄)(H₂O)₄] + C₂O₄²⁻ ⇌ [Co(C₂O₄)₂(H₂O)₂]²⁻ + 2 H₂O.", "ωB97M-V": 2.6, "PBE0-D3(BJ)": 2.1, "r²SCAN-D4": 1.7}, {"member": "sulfate, as SO₄²⁻", "note": "[Co(SO₄)(H₂O)₅] + SO₄²⁻ ⇌ [Co(SO₄)₂(H₂O)₄]²⁻ + H₂O.", "ωB97M-V": 2.4, "PBE0-D3(BJ)": 2.8, "r²SCAN-D4": 2.0}], "agreement": {"margin": 0.5, "all methods": {"on_each_member's_sign": {"agree": 4, "disagree": 0}, "on_each_pair's_order": {"agree": 4, "disagree": 1, "too_close_to_tell": 1}}, "PBE0-D3(BJ) against ωB97M-V": {"on_each_member's_sign": {"agree": 4, "disagree": 0}, "on_each_pair's_order": {"agree": 4, "disagree": 0, "too_close_to_tell": 2}, "mean_difference": 0.875, "mean_absolute_difference_as_percent_of_the_mean_size": 36.9, "mean_absolute_difference_in_changes_between_members_as_percent_of_their_mean_size": 218.0}, "r²SCAN-D4 against ωB97M-V": {"on_each_member's_sign": {"agree": 4, "disagree": 0}, "on_each_pair's_order": {"agree": 4, "disagree": 0, "too_close_to_tell": 2}, "mean_difference": -0.3, "mean_absolute_difference_as_percent_of_the_mean_size": 13.1, "mean_absolute_difference_in_changes_between_members_as_percent_of_their_mean_size": 72.0}}}, {"quantity": "log₁₀ K of binding, with no outer waters", "methods_and_checks": ["Single points in def2-TZVPD and SMD water, with any CCSD(T) in a local approximation (DLPNO) and near its basis limit, on B3LYP-D4's structures and vibrations of the lowest forms that a learned potential proposed, at 25 °C. Each species' form was chosen by ωB97M-V, allowing for outer waters, and so needn't be its lowest without them, or in another method. Against 553 binding constants that were measured, or follow from measured constants, ωB97M-V's values with no outer waters were 9.3 powers of ten off on average (185% of their mean size), with a mean error of +9.3. The other methods' average misses were: PBE0-D3(BJ) 10.0, r²SCAN-D4 10.1, LC-ωPBE-D3(BJ) 10.4, CCSD(T) 9.1 (on 188). Between like-charged cases that differ only in the ion or the ligand, the 2741 changes were off by 121% of their measured mean size, and 93% of the 1754 of a power of ten or more had the right sign. Within one oxidation state, the 2708 changes were off by 120% of their measured mean size, and 93% of the 1736 of a power of ten or more had the right sign. The check of ωB97M-V, whose marks were 2 powers of ten, 50% and 85%, was missed."], "members": [{"member": "catecholate, as C₆H₄O₂²⁻", "note": "[Co(C₆H₄O₂)(H₂O)₄] + C₆H₄O₂²⁻ ⇌ [Co(C₆H₄O₂)₂]²⁻ + 4 H₂O.", "ωB97M-V": 21.2, "PBE0-D3(BJ)": 22.5, "r²SCAN-D4": 21.1, "LC-ωPBE-D3(BJ)": 24.2}, {"member": "malonate, as C₃H₂O₄²⁻", "note": "[Co(C₃H₂O₄)(H₂O)₄] + C₃H₂O₄²⁻ ⇌ [Co(C₃H₂O₄)₂(H₂O)₂]²⁻ + 2 H₂O.", "ωB97M-V": 10.3, "PBE0-D3(BJ)": 10.0, "r²SCAN-D4": 10.6, "LC-ωPBE-D3(BJ)": 10.5}, {"member": "oxalate, as C₂O₄²⁻", "note": "[Co(C₂O₄)(H₂O)₄] + C₂O₄²⁻ ⇌ [Co(C₂O₄)₂(H₂O)₂]²⁻ + 2 H₂O.", "ωB97M-V": 9.9, "PBE0-D3(BJ)": 9.4, "r²SCAN-D4": 10.0, "LC-ωPBE-D3(BJ)": 10.1}, {"member": "sulfate, as SO₄²⁻", "note": "[Co(SO₄)(H₂O)₅] + SO₄²⁻ ⇌ [Co(SO₄)₂(H₂O)₄]²⁻ + H₂O.", "ωB97M-V": 6.9, "PBE0-D3(BJ)": 7.6, "r²SCAN-D4": 8.4, "LC-ωPBE-D3(BJ)": 6.9}], "agreement": {"margin": 0.5, "all methods": {"on_each_member's_sign": {"agree": 4, "disagree": 0}, "on_each_pair's_order": {"agree": 5, "disagree": 0, "too_close_to_tell": 1}}, "PBE0-D3(BJ) against ωB97M-V": {"on_each_member's_sign": {"agree": 4, "disagree": 0}, "on_each_pair's_order": {"agree": 5, "disagree": 0, "too_close_to_tell": 1}, "mean_difference": 0.3, "mean_absolute_difference_as_percent_of_the_mean_size": 5.8, "mean_absolute_difference_in_changes_between_members_as_percent_of_their_mean_size": 14.8}, "r²SCAN-D4 against ωB97M-V": {"on_each_member's_sign": {"agree": 4, "disagree": 0}, "on_each_pair's_order": {"agree": 5, "disagree": 0, "too_close_to_tell": 1}, "mean_difference": 0.45, "mean_absolute_difference_as_percent_of_the_mean_size": 4.1, "mean_absolute_difference_in_changes_between_members_as_percent_of_their_mean_size": 11.5}, "LC-ωPBE-D3(BJ) against ωB97M-V": {"on_each_member's_sign": {"agree": 4, "disagree": 0}, "on_each_pair's_order": {"agree": 5, "disagree": 0, "too_close_to_tell": 1}, "mean_difference": 0.85, "mean_absolute_difference_as_percent_of_the_mean_size": 7.0, "mean_absolute_difference_in_changes_between_members_as_percent_of_their_mean_size": 20.8}}}, {"quantity": "the product's shortest bond from the centre to that ligand, in Å", "methods_and_checks": ["B3LYP-D4 in C-PCM water, with no outer waters. Each species' form was chosen by ωB97M-V, allowing for outer waters, and so needn't be its lowest without them, or in another method."], "members": [{"member": "catecholate, as C₆H₄O₂²⁻", "note": "In [Co(C₆H₄O₂)₂]²⁻.", "B3LYP-D4": 1.986}, {"member": "malonate, as C₃H₂O₄²⁻", "note": "In [Co(C₃H₂O₄)₂(H₂O)₂]²⁻.", "B3LYP-D4": 2.069}, {"member": "oxalate, as C₂O₄²⁻", "note": "In [Co(C₂O₄)₂(H₂O)₂]²⁻.", "B3LYP-D4": 2.076}, {"member": "sulfate, as SO₄²⁻", "note": "In [Co(SO₄)₂(H₂O)₄]²⁻.", "B3LYP-D4": 2.079}]}]}